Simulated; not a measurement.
{"formula": "TiFeGe", "space_group": "P-62m", "property": "altermagnetism and spin splitting", "method": {"name": "r²SCAN", "program": "dft", "known_error": "Its classing of a given order agreed with a second analysis for all 137 antiferromagnets in our tests, so it is as sure as the calculated order and structure."}, "notes": ["The remaining notes are on the crystal's structure and ground state.", "r²SCAN puts the magnetic metals Cr, Fe and Co too low in energy beside many of their compounds, so one that has been made can seem unstable, most of all where that element is among its competing phases.", "A non-collinear magnetic order, of which none was calculated, may be lower.", "r²SCAN can give a metal moments that are too large, or that the real one lacks, and can choose the wrong order."], "caution": "The crystal's structure or ground state is in some doubt; see the notes after the results.", "values": {"is_altermagnet": false, "largest_spin_moment_within_a_sphere_μB": 2.29}, "structure": {"cell": {"a": 6.541, "c": 3.421}, "sites": [["Ti", "3f", 0.4077, 0, 0], ["Fe", "3g", 0.7438, 0, 0.5], ["Ge", "1a", 0, 0, 0], ["Ge", "2d", "1/3", "2/3", 0.5]], "relaxed_in": "r²SCAN", "starting_structure": "a calculated one from the Alexandria database"}, "ground_state": {"method": "r²SCAN", "program": "dft", "energy_above_hull_meV_per_atom": 17, "magnetic_order": "antiferromagnetic"}, "notes_on_the_results": {"notes": ["In the calculated order, spins are opposed in 2/3 of the Fe–Fe pairs at 2.90 Å and in none at 3.42 Å. The real crystal's pattern can be another.", "It isn't an altermagnet, since a translation takes one spin's atoms to the other's, which makes the two spins' bands the same at every k-point. None of the orders that were searched is one.", "The remaining notes are on the crystal's structure and ground state.", "The crystal lies 17 meV per atom above another structure of this formula, one from our own calculations in space group Pnma.", "In its magnetic order, a distortion strains the crystal by up to 0.5% and shifts atoms by up to 0.01 Å, which is averaged out in the structure that is given."]}}